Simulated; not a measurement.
{"molecule": "Ni(CO)2(SMe2)", "what": "The cross section and rate for the ionisation of dicarbonyl(dimethyl sulfide)nickel by electrons, with its polarisability, in the gas", "formula": "C4H6NiO2S", "ligands": {"CO": "carbonyl", "SMe2": "dimethyl sulfide"}, "about": "Each species is calculated as one molecule in vacuum, in its lowest form found. Molecules are chosen to fill series, and some have never been made.", "series": ["The ions of Ni(CO)2L (L neutral), in the gas"], "method": {"structure": "The lowest form found of the neutral, a singlet, from starts that the learned potential OrbMol-v2 proposed. It was relaxed in ωB97X-D3(BJ), in PySCF.", "cross_section": "The binary-encounter-Bethe (BEB) model of Kim and Rudd (Phys. Rev. A 50, 3954), a formula with no fitted constant, on the binding and kinetic energies of Hartree–Fock orbitals from PySCF 2.15.1. Those are in def2-TZVP. The level with the largest share (45%) of the orbital that ωB97X-D3(BJ)'s ion lacks is moved to ωB97M-V's vertical ionisation energy, as is any that lies above that, and the others keep Hartree–Fock's energies, which are often too deep. The rates depend strongly on those levels, so they're rougher than the peak. It's the total over all the ions that a collision gives, but leaves out excitation followed by autoionisation. Orbitals of like energies are listed together. Atoms beyond Ne have that basis uncontracted, and SBKJC core potentials, after Huo and Kim (Chem. Phys. Lett. 319, 576). Ionisation from those cores is left out.", "on_G₀W₀'s_levels": "The same sum, on ωB97X-D3(BJ)'s orbitals in that basis, with their binding energies from PySCF's G₀W₀ (density-fitted, by analytic continuation), and with no level moved. Each estimates a band of the photoelectron spectrum, without spin–orbit coupling, though beyond about 20 eV a real band often breaks up into satellites. Levels that DFT puts deeper than 40 eV only keep DFT's energies, and are marked so. A level's make-up is Löwdin's, in the free atoms' orbitals.", "dipole_and_polarisability": "ωB97M-V without its VV10 term, in PySCF, with all electrons in x2c-TZVPPall and diffuse functions. The polarisability is the electronic part alone, from the dipole in small static fields."}, "checks_against_measurements": ["On 1 measured peak cross section of a transition metal's compound, BEB on Hartree–Fock's levels is off by 0.30 Å² (2.0%), but that is too few to judge. BEB on G₀W₀'s levels is off by 9.7%.", "The rates, and the cross sections away from the peak, aren't checked.", "On 23 measured first photoelectron bands of transition metals' compounds (mostly closed shells), G₀W₀ is off by a mean of 0.25 eV (2.6%) and at most 0.7 eV, which passes the limit of 5% that was set beforehand. Their deeper levels aren't checked.", "On 16 measured polarisabilities (of hydrides, halides, three metallocenes and OsO4), ωB97M-V is off by a mean of 0.31 Å³ (3.6%), which passes the limit of 6% that was set beforehand, as do its trends. It had no case like this one, so this counts as unchecked."], "doubts": ["Some of these results are doubtful; see the notes after them."], "vertical_ionisation_energy_eV": {"ωB97M-V": 7.17, "PBE0-D3(BJ)": 7.27, "r²SCAN-D4": 7.71, "B2GP-PLYP-D3(BJ)": 8.94}, "Hartree–Fock_orbitals_[binding_eV,kinetic_eV,electrons]": [[8.1, 129.0, 2], [9.7, 167.0, 2], [10.3, 115.0, 2], [10.9, 183.3, 2, "moved to the ionisation energy"], [11.2, 208.1, 2], [11.7, 157.5, 2], [13.4, 45.3, 2], [14.2, 29.9, 2], [15.9, 27.6, 2], [16.3, 33.7, 2], [16.4, 65.3, 2], [16.7, 54.8, 8], [16.9, 34.3, 2], [17.0, 26.4, 2], [17.6, 47.5, 2], [21.2, 69.4, 4], [22.8, 25.7, 2], [26.5, 34.0, 2], [29.8, 22.1, 2], [40.2, 77.5, 4], [84.2, 125.5, 6], [130.1, 66.2, 2], [307.8, 436.1, 8], [561.3, 794.4, 4]], "BEB_cross_section_Å²": {"8 eV": 0.0577, "10 eV": 0.361, "12 eV": 0.843, "15 eV": 1.77, "20 eV": 4.47, "30 eV": 9.65, "50 eV": 14.8, "70 eV": 16.6, "100 eV": 17.0, "200 eV": 14.8, "500 eV": 9.52, "1000 eV": 6.01}, "its_peak": {"eV": 94, "Å²": 17.0}, "BEB_rate_coefficient_for_Maxwellian_electrons_m³_per_s": {"kT = 2 eV": {"value": 4.9e-16, "with_the_methods'_highest_and_lowest_ionisation_energies": [2.8e-16, 4.9e-16]}, "kT = 3 eV": {"value": 3e-15, "with_the_methods'_highest_and_lowest_ionisation_energies": [2.2e-15, 3e-15]}, "kT = 5 eV": {"value": 1.8e-14, "with_the_methods'_highest_and_lowest_ionisation_energies": [1.5e-14, 1.8e-14]}, "kT = 10 eV": {"value": 9.8e-14, "with_the_methods'_highest_and_lowest_ionisation_energies": [9.1e-14, 9.8e-14]}}, "on_G₀W₀'s_levels": {"G₀W₀_levels_[binding_eV,kinetic_eV,electrons,make-up]": [[7.3, 166.9, 2, "66% Ni 3d"], [7.4, 204.1, 2, "86% Ni 3d"], [7.5, 133.7, 2, "50% Ni 3d, 22% S 3p"], [7.5, 204.6, 2, "86% Ni 3d"], [7.9, 203.8, 2, "88% Ni 3d"], [10.1, 69.3, 2, "58% S 3p, 25% Ni 3d"], [12.5, 42.0, 2, "44% S 3p, 23% C 2p"], [13.5, 30.2, 2, "55% C 2p, 22% H 1s"], [14.2, 67.9, 2, "30% C 2p, 29% C 2s"], [14.9, 32.8, 2, "56% C 2p, 32% H 1s"], [15.1, 43.9, 2, "40% O 2p, 39% C 2p"], [15.2, 50.9, 2, "35% C 2p, 20% O 2p"], [15.2, 54.9, 6, "65% O 2p, 30% C 2p"], [15.3, 39.9, 2, "43% C 2p, 29% O 2p"], [15.9, 24.3, 2, "56% C 2p, 29% H 1s"], [16.0, 32.8, 2, "44% C 2p"], [18.4, 68.9, 4, "49% O 2p, 22% C 2s"], [20.3, 26.9, 2, "29% S 3s, 24% H 1s"], [23.4, 35.0, 2, "53% C 2s, 35% H 1s"], [25.7, 21.7, 2, "38% S 3s, 32% C 2s"], [34.1, 78.6, 4, "58% O 2s"], [72.5, 125.4, 6, "99% Ni 3p", "DFT's"], [113.3, 66.0, 2, "97% Ni 3s", "DFT's"], [281.5, 435.5, 8, "99% C 1s", "DFT's"], [524.7, 793.7, 4, "100% O 1s", "DFT's"]], "BEB_cross_section_Å²": {"8 eV": 0.155, "10 eV": 0.836, "12 eV": 1.63, "15 eV": 2.97, "20 eV": 6.83, "30 eV": 12.9, "50 eV": 18.6, "70 eV": 20.3, "100 eV": 20.5, "200 eV": 17.6, "500 eV": 11.2, "1000 eV": 7.02}, "its_peak": {"eV": 88, "Å²": 20.6}, "BEB_rate_coefficient_for_Maxwellian_electrons_m³_per_s": {"kT = 2 eV": 9.5e-16, "kT = 3 eV": 5.3e-15, "kT = 5 eV": 2.8e-14, "kT = 10 eV": 1.4e-13}, "agreement": "Its first level, at 7.35 eV, is 2% above ωB97M-V's vertical ionisation energy without its spin–orbit shift. Its peak is 21% above that on Hartree–Fock's levels, and its rate at kT = 3 eV is 76% above theirs."}, "in_ωB97M-V": {"dipole_moment_D": 4.44, "mean_polarisability_Å³": 16.1}, "atoms_in_ωB97X-D3(BJ)_Å": "Ni 0.000 0.000 0.000; C 1.741 -0.254 -0.267; O 2.871 -0.381 -0.398; C -0.612 1.235 1.126; O -0.954 2.039 1.866; C -0.816 -2.888 -1.355; S -1.440 -1.219 -1.118; C -2.886 -1.575 -0.113; H -1.556 -3.500 -1.890; H -0.567 -3.352 -0.391; H 0.097 -2.805 -1.960; H -3.361 -0.611 0.115; H -3.592 -2.209 -0.669; H -2.597 -2.065 0.827", "notes_on_the_results": {"doubts": ["The double hybrid lies 1.23 eV outside the other functionals' range for the vertical ionisation energy. Either side may be wrong, as where one determinant describes a species badly.", "In B2GP-PLYP-D3(BJ), Ni(CO)2(SMe2)⁺ at the neutral's structure slid away from the electronic state that it started in."]}, "run_times": ["ωB97X-D3(BJ) relaxations of a neutral species, with its vibrations, and its single points in four functionals and with spin–orbit coupling, and its ions at that structure, its Hartree–Fock orbitals and its dipole in small fields, in PySCF (14 atoms): 786 s on 8 vCPUs (AMD EPYC).", "ωB97X-D3(BJ) single points of a neutral and its cation, with the neutral's Hartree–Fock orbitals and G0W0 levels, in PySCF (14 atoms): 205 s on 8 vCPUs (Intel Xeon)."]}